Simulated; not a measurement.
{"formula": "HfTi4S8", "space_group": "R-3m", "property": "magnetic moments under pressure", "method": {"name": "r²SCAN, from cells of slightly less and more volume with the shape and atoms relaxed, at 0 K", "program": "dft", "known_error": "In our tests of r²SCAN on three strongly magnetic metals, the net moment's fall with pressure was within 12% of the measured one in two of them, but three times too small in YFe₂, and in 29 crystals whose d ln m/d ln V was 1 or more, another meta-GGA found no magnetic order in half, and typically differed by a factor of two in the rest."}, "notes": ["The values leave out spin–orbit coupling."], "caution": "The crystal's structure or ground state is in some doubt; see the notes after the results.", "structure": {"cell": {"a": 6.898, "c": 17.717}, "sites": [["Hf", "3a", 0, 0, 0], ["Ti", "3b", 0, 0, 0.5], ["Ti", "9d", 0.5, 0, 0.5], ["S", "6c", 0, 0, 0.2442], ["S", "18h", 0.1641, 0.8359, 0.5822]], "relaxed_in": "r²SCAN", "starting_structure": "a calculated one from the Alexandria database"}, "values": {"log_moment_slope_with_log_volume": 7.58, "hydrostatic_bulk_modulus_GPa": 75.3}, "ground_state": {"method": "r²SCAN", "program": "dft", "energy_above_hull_meV_per_atom": 36, "magnetic_order": "ferrimagnetic", "kind_of_order_is_decided_in_this_method": false}, "notes_on_the_results": {"notes": ["With 2% less and more volume (steps of 0.02 in ln V), and the shape and atoms relaxed, in the same magnetic order, the pressure changes by +1.60 and −1.41 GPa, which is a bulk modulus of 75.3 GPa. Each 1% of volume changes a by 0.30% and c by 0.40%.", "The integral of the spin density's size, which is 0.11 μB per atom, changes by −11.86% when squeezed and by +18.45% when stretched, so d ln m/d ln V is 7.58. The net moment changes by −0.007 and −0.006 μB per formula unit.", "The remaining notes are on the crystal's structure and ground state.", "The magnetic order is undecided, since the lowest states are too close to rank with confidence. DFT often gives a metal weak moments that the real one lacks, so this one's may not be real."]}, "run_times": {"this_property": ["r²SCAN relaxation in a fixed cell, 7 runs (13 atoms, 7×7×7 k-mesh, spin-polarised): from 17 s (3 steps) to 31 s (4 steps) on 16 vCPUs (AMD EPYC), summing to 2.8 min."]}}